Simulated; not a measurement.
{"formula": "AgInSe2", "space_group": "I-42d", "property": "relaxed structure and ground state", "method": {"name": "MS2", "program": "VASP 6.6.1", "in_general": "The crystal is relaxed with density functional theory in VASP, a plane-wave PAW code, using MS2, a meta-GGA functional, with spin. DFT starts from a learned potential's guess (PET-MAD or PET-OMat) where that lies near the starting structure, and from the starting structure too where the guess goes far. A few collinear magnetic orders are tried wherever a moment survives, and the relaxation keeps the starting symmetry unless such an order lowers it. All this is at 0 K, for perfectly ordered crystals, without zero-point energy, spin–orbit coupling, a Hubbard U or long-range dispersion forces. VASP gives the energies, forces and stresses, and our own optimiser moves the atoms and the cell, with the stress corrected for the finite cutoff. In our tests, runs on one structure settled in states up to 0.17 eV per atom apart, and volumes were up to 8% too small."}, "structure": {"cell": {"a": 6.12, "c": 11.859}, "sites": [["Ag", "4a", 0, 0, 0], ["In", "4b", 0, 0, 0.5], ["Se", "8d", 0.2546, 0.25, 0.125]], "relaxed_in": "MS2", "starting_structure": "a measured one from the Crystallography Open Database", "before_relaxation": {"space_group": "I-42d", "cell": {"a": 6.104, "c": 11.712}, "sites": [["Ag", "4a", 0, 0, 0], ["In", "4b", 0, 0, 0.5], ["Se", "8d", 0.2585, 0.25, 0.125]]}}, "values": {"volume_Å3_per_atom": 27.77, "density_g_per_cm3": 5.69, "formation_energy_eV_per_atom": -0.373, "band_gap_eV": 0.22, "least_direct_gap_eV": 0.22, "magnetic_order": "none"}, "measured": ["Measured at an unlisted temperature: a = 6.104 Å and c = 11.712 Å (Japanese Journal of Applied Physics 19, 85, 1980; COD 1509409). The relaxed volume is 1.8% larger. In the measured cell, the relaxed fractional coordinates put every atom within 0.03 Å of its measured place."], "notes_on_the_results": {"notes": ["Relaxed AgInSe₂: space group I-42d, 8 atoms in the primitive cell, 27.77 Å³ per atom, 5.69 g/cm³", "Neighbours: Ag has 4 Se at 2.64 Å [AgSe₄ tetrahedron]. In has 4 Se at 2.61 Å [InSe₄ tetrahedron]. Se has 2 In at 2.61 Å and 2 Ag at 2.64 Å.", "Formation energy: −0.373 eV per atom, from fcc Ag (space group Fm-3m), tetragonal In (space group I4/mmm) and trigonal Se (space group P3_121).", "Magnetism: no moments survive from a start with parallel spins.", "Band gap (MS2): 0.22 eV, direct, at Γ."]}, "run_times": {"this_calculation": ["VASP, MS2 single point, 3 runs (8 atoms): from 1.9 min (3×3×3 k-mesh, spin-polarised, light settings) to 4.1 min (128 k-points) on 4 vCPUs (AMD EPYC), summing to 8.2 min.", "The learned potential PET-OMat, finite-difference Hessian to precondition DFT's relaxation (8 atoms): 9 s on 4 vCPUs (AMD EPYC).", "VASP, MS2 relaxation (8 atoms, 75 k-points, 3 steps): 3.1 min on 16 vCPUs (AMD EPYC).", "VASP, MS2 single point with band energies (8 atoms, 5×5×5 k-mesh, bands at 76 k-points): 7.0 min on 16 vCPUs (AMD EPYC).", "Together these used 3.2 vCPU-hours."]}}